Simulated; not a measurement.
{"formula": "Ba2MnF6", "space_group": "I4/mmm", "property": "altermagnetism and spin splitting", "method": {"name": "r²SCAN+U (U = 1.7 eV on Mn)", "program": "dft", "known_error": "Its classing of a given order agreed with a second analysis for all 137 antiferromagnets in our tests, so it is as sure as the calculated order and structure."}, "notes": ["In the calculated order, spins are opposed in all of the Mn–Mn pairs at 4.20 Å and in none at 5.93 Å. The real crystal's pattern can be another.", "The remaining notes are on the crystal's structure and ground state.", "In our tests on five chlorides and bromides, the gap in r²SCAN with a U was up to 1.5 eV too narrow. We have tested no fluoride, whose gap may be several eV too narrow.", "r²SCAN+U can choose the wrong magnetic order, or give one to a crystal that really has none."], "caution": "The crystal's structure or ground state is in some doubt; see the notes after the results.", "values": {"is_altermagnet": false, "largest_spin_moment_within_a_sphere_μB": 4.17}, "structure": {"cell": {"a": 4.195, "c": 16.146}, "sites": [["Ba", "4e", 0, 0, 0.3456], ["Mn", "2a", 0, 0, 0], ["F", "4c", 0, 0.5, 0], ["F", "4d", 0, 0.5, 0.25], ["F", "4e", 0, 0, 0.1268]], "relaxed_in": "r²SCAN+U (U = 1.7 eV on Mn)", "starting_structure": "a calculated one from the Alexandria database"}, "ground_state": {"method": "r²SCAN+U", "program": "dft", "energy_above_hull_meV_per_atom": 23, "magnetic_order": "antiferromagnetic"}, "notes_on_the_results": {"notes": ["It isn't an altermagnet, since a translation takes one spin's atoms to the other's, which makes the two spins' bands the same at every k-point. None of the orders that were searched is one.", "The remaining notes are on the crystal's structure and ground state.", "Another structure of this formula, one from Alexandria in space group P-3m1, lies 11 meV per atom below the crystal."]}}